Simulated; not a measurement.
{"formula": "Na2NiAlO4", "space_group": "P2/m", "property": "magnetic ground state among collinear orders", "method": {"name": "r²SCAN+U (U = 2.4 eV on Ni)", "program": "dft", "known_error": "On oxides and halides with a U in our tests, it told rightly whether a magnet has a net moment or is an antiferromagnet in 158 of 184, missed measured ordered moments by 0.3 μB on average, and gave an order to 10 of 11 that really have none. Its competing phases and elements may have used any of our builds. Put on one zero, their energies agreed within 0.13 meV per atom in nine of ten, but about one magnetic run in fifty ended in another state."}, "notes": ["The moments are spins alone, and a site's is that within a sphere whose radius is about 0.4 of its atom's shortest bond.", "A label such as O1 counts that element's sites, in the structure's order.", "In our tests on oxides, the gap in r²SCAN with a U missed measured ones by 0.5 eV on average, and was about as often too wide as too narrow."], "caution": "Some of these results are doubtful; see the notes after them.", "values": {"magnetic_order": "ferromagnetic", "kind_of_order_is_decided_in_this_method": false, "net_moment_μB_per_formula_unit": 1.0, "magnetisation_T": 0.15, "site_moments_μB": {"Ni": 0.99, "O1": -0.08, "O2": 0.07}, "list_of_orders": [{"order": "parallel spins", "energy_meV_per_magnetic_atom": 0}, {"order": "spins opposed in none of the Ni–Ni pairs at 2.84 Å, none at 5.15 Å and all at 5.58 Å", "energy_meV_per_magnetic_atom": 0.4}, {"order": "spins opposed in all of the Ni–Ni pairs at 2.84 Å, all at 5.15 Å and all at 5.58 Å", "energy_meV_per_magnetic_atom": 3.7}, {"order": "spins opposed in all of the Ni–Ni pairs at 2.84 Å, all at 5.15 Å and half at 5.58 Å", "energy_meV_per_magnetic_atom": 3.9}]}, "structure": {"cell": {"a": 5.152, "b": 2.839, "c": 5.583, "beta": 109.5}, "sites": [["Na", "1a", 0, 0, 0], ["Na", "1e", 0.5, 0.5, 0], ["Ni", "1f", 0, 0.5, 0.5], ["Al", "1g", 0.5, 0, 0.5], ["O", "2m", 0.2304, 0, 0.6845], ["O", "2n", 0.289, 0.5, 0.299]], "relaxed_in": "r²SCAN+U (U = 2.4 eV on Ni)", "starting_structure": "a calculated one from the Alexandria database"}, "ground_state": {"method": "r²SCAN+U", "program": "dft", "energy_above_hull_meV_per_atom": 25}, "notes_on_the_results": {"notes": ["By their coarse meshes of k-points, the list's energies can be several meV off.", "The magnetic order is undecided, since the lowest states are too close to rank with confidence. One of them has opposed spins and no net moment, and the values are for another.", "This is the lowest state found from 11 collinear starts. The list's distances and energies, per Ni, are from rougher runs with fewer k-points, on the structure relaxed from parallel spins. With the full k-points, and relaxed only where that promised a gain, the best other state lies 0.4 meV per Ni higher. The gap depends on the order: in r²SCAN+U and on the same k-points, another state, with opposed spins and no net moment, has a gap that is 0.12 eV wider. The list leaves out further states, from +4.2 up.", "The electrons with a U may settle in several states, and this is the lowest that a search found in this cell. A run that starts from free atoms' orbitals, with high parallel spins, ends instead in another insulating state with moments of 2.0 μB. That lies 93 meV per atom above the lowest state that a search of the orbitals finds, with both on a starting guess that a learned potential had relaxed and DFT hadn't."]}}